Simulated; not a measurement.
{"formula": "Na2PSeS2", "space_group": "C2/m", "property": "spin–orbit splittings at the band edges", "method": {"name": "r²SCAN with spin–orbit coupling", "program": "dft", "known_error": "In our tests on 11 semiconductors with no atom heavier than tellurium, r²SCAN's split-off energies were typically 5% under the measured ones (in Carrier and Wei, arXiv:cond-mat/0403409), while its gaps are usually too narrow, and its spin splittings have had only one test against measurement (Sakano et al., arXiv:1205.3005)."}, "notes": ["The bands, and so the gap, were made self-consistent with spin–orbit coupling, with no atom moved.", "The crystal has an inversion, which with time reversal keeps every level twofold, so no band's spins are split.", "Coordinates of k are in the reciprocal axes of the conventional cell.", "The remaining notes are on the crystal's structure and ground state.", "The gap in r²SCAN is typically 20 to 30% too narrow, by our tests."], "values": {"r²SCAN_gap_without_the_coupling_eV": 2.92, "r²SCAN_gap_with_the_coupling_eV": 2.91, "valence_top_at": "near k = (0.25, 1, −0.17)", "conduction_bottom_at": "zone-boundary point k = (0, 0, 0.5)", "valence_spin_splitting_meV": 0, "valence_spin_splitting_coefficient_α_eV_Å": 0, "conduction_spin_splitting_meV": 0, "conduction_spin_splitting_coefficient_α_eV_Å": 0}, "structure": {"cell": {"a": 6.891, "b": 11.255, "c": 7.554, "beta": 105.17}, "sites": [["Na", "4g", 0, 0.1651, 0], ["Na", "4h", 0, 0.3048, 0.5], ["P", "4i", 0.4468, 0, 0.8432], ["Se", "4i", 0.2808, 0, 0.2553], ["S", "8j", 0.2155, 0.3487, 0.2259]], "relaxed_in": "r²SCAN", "starting_structure": "a calculated one, made by putting other elements into a structure from the Materials Project or the Crystallography Open Database and relaxing it with the learned potential PET-OMat"}, "ground_state": {"method": "r²SCAN", "program": "dft", "energy_above_hull_meV_per_atom": 0, "magnetic_order": "none"}, "notes_on_the_results": {"notes": ["Without the coupling, neither edge is a threefold level that lies clear of the other bands, so no split-off energy is given."]}, "run_times": {"this_property": ["r²SCAN+SOC single point with band energies (12 atoms, 30 k-points, with a search for the band edges over many further k-points): 32 s on 16 vCPUs (Intel Xeon)."]}}